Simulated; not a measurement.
{"formula": "W2MoSe2S4", "space_group": "P-6m2", "property": "point defect", "of": {"defect": "F on S's site", "site": ["S", "2h", "1/3", "2/3", 0.4058]}, "method": {"name": "HSE06 supercell at one k-point, with the atoms held where r²SCAN+rVV10 left them after a search in PBEsol, and corrected for its size", "program": "VASP 6.6.1, with our DFT code for the band gap and the permittivities, and pydefect 0.10.1 for the correction"}, "notes": ["Only the nearest neighbours are listed, so longer bonds may be left out.", "The remaining notes are on the crystal's structure and ground state.", "The gap in r²SCAN+rVV10 is typically 20 to 30% too narrow, by our tests."], "caution": "Some of these results are doubtful; see the notes after them.", "values": {"host_band_gap_eV": 1.48, "stable_charges": [1, 0], "transition_levels": [{"charges": "+1/0", "above_valence_band_eV": 0.46, "below_conduction_band_eV": 1.02}]}, "structure": {"cell": {"a": 3.21, "c": 19.655}, "sites": [["W", "2g", 0, 0, 0.327], ["Mo", "1c", "1/3", "2/3", 0], ["Se", "2g", 0, 0, 0.086], ["S", "2h", "1/3", "2/3", 0.2481], ["S", "2h", "1/3", "2/3", 0.4058]], "relaxed_in": "r²SCAN+rVV10", "starting_structure": "a calculated one from the Alexandria database"}, "ground_state": {"method": "r²SCAN+rVV10", "program": "our DFT code", "energy_above_hull_meV_per_atom": 20, "magnetic_order": "none"}, "notes_on_the_results": {"notes": ["Charges from +1 to −1 were calculated, in a supercell of 81 atoms whose images lie 9.6 Å apart. There, at one mean-value k-point, away from Γ, VASP relaxed ten defect structures with PBEsol, and then, with r²SCAN+rVV10, the best at each charge that the defect held. A relaxation stops, often at its first step in the second functional, once it is predicted to gain under 4 meV more in the first or 8 meV in the second, and that gain is counted. One that runs out of steps may have up to 50 meV left. The size correction (after Kumagai and Oba) uses a static permittivity of 5.1 to 14.0 by axis. Of two sites it is on the one that is lowest at a charge of +1, by 0.04 eV in PBEsol. Its other charges were started only there, and on another site its levels may differ.", "VASP then ran HSE06 on three of the defect's structures and on the perfect cell, with the atoms held. Those are the states that were stable in r²SCAN or might become so, and the hybrid hasn't tested any other charge. The valence-band top is the perfect cell's highest level, moved by r²SCAN's step from its k-point to the true top, and the gap of 1.5 eV is HSE06's by our DFT code. These values leave out spin–orbit coupling, which narrows the ground state's gap by 0.05 eV.", "As the Fermi level rises through the gap, the defect's charge goes from +1 to 0. (+1/0) lies 0.46 eV above the valence-band top and 1.02 eV below the conduction-band bottom. No negative state was found to be stable in the gap (though the crossing (0/−1) lies only 0.07 eV inside the conduction band).", "Counting from the valence-band top, the study from r²SCAN+rVV10's energies, in the same gap, has (+1/0) at 0.57 eV; (0/−1) at 1.42 eV.", "At a charge of +1, it has 3 W at 2.24 Å, where S had 3 W at 2.42 Å, and lies 0.3 Å off the site. At a charge of 0, with one unpaired electron and 77% of the atoms' spin on one W, it has 2 W at 2.15 Å, where S had 3 W at 2.42 Å (of which 1 W is now 2.78 Å away), and lies 0.4 Å off the site."], "on_the_method": {"known_error": "Twenty donors' levels were 0.13 eV from measured ones on average, but the eight deeper than 0.1 eV were 0.3 off and the worst 1.2."}}, "run_times": {"this_property": ["Our DFT code, r²SCAN single point, 2 runs (9 atoms): 16 s (98 k-points) and 18 s (288 k-points) on 4 vCPUs (AMD EPYC).", "Our DFT code, r²SCAN single point with band energies, 3 runs (9 atoms, 98 k-points): from 13 s (bands at 28 k-points) to 22 s (bands at 67 k-points) on 4 vCPUs (AMD EPYC), summing to 48 s.", "Our DFT code, HSE06 single point with band energies (9 atoms, 162 k-points, bands at 1 k-point): 62 s on 16 vCPUs (Intel Xeon).", "Our DFT code, r²SCAN single point with band energies (9 atoms, 162 k-points, bands at 4 k-points): 8 s on 4 vCPUs (Intel Xeon).", "Our DFT code, r²SCAN DFPT Γ-point phonons, permittivity and Born charges with their ground state (9 atoms, 200 k-points, further k-points of its own for the field's response): 52 s on 16 vCPUs (Intel Xeon).", "pydefect, finite-size charge corrections, 11 runs: 2 to 4 s each on 4 vCPUs, summing to 34 s.", "Its runs, timed or not, include those on the perfect crystal, and the semilocal search for the defect's structures."]}}